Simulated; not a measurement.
{"material": "amorphous SiO₂/largely crystalline HfO₂ with an oxide layer of 75% Tl and 25% Al", "family": "dipole layers between amorphous silica and largely crystalline hafnia", "design": {"dopant": "Al", "codopant": "Tl", "share": 75}, "added_cations_1e14_per_cm2": {"Al": 1.81, "Tl": 5.44}, "method": "Learned potentials made this structure. NEP89 quenched the two films, and PET-MAD relaxed them, and then, with every mass set to 25 u, melted the middle of the stack at 5000 K, held it at 3200 K for 4.5 ps, cooled it to 1400 K in 9 ps and then to 100 K, and relaxed it. r²SCAN at 500 eV (PAW, Γ point, dipole correction) then relaxed it for up to 12 steps, towards 0.12 eV/Å. Atoms tagged 0 stayed where the potentials put them, and those tagged 2 moved as one body. The undoped stacks' and crystalline oxides' values were calculated beforehand in the DFT code, with the same PAW files. A threshold shift is the vacuum step of a blank, which is the same stack with a layer of HfO₂, less this stack's.", "check_against_measurements": "This method missed its check: for six elements, differences between mean shifts were 0.32 V off, where 0.25 was allowed and predicting no change gives 0.44. That supports a large change's direction, and not its size. The other quantities are unchecked. Measured with Al alone, in other stacks: +40 mV for each 10¹⁴/cm² (Suarez-Segovia et al., IEEE Electron Device Letters), and +0.12 V for 0.56 nm of its oxide (Zheng et al., IEEE Transactions on Electron Devices, 2022). No measured shift was compared for Tl.", "limits": "There is no silicon channel, gate metal or fixed charge, and the layer was put at the interface by hand. The potentials have no explicit long-range electrostatics. PET-MAD's energies favour large dipoles more than r²SCAN's do, so it probably exaggerates differences between layers. The slab's free faces can set its gap. The melt's height is fixed by an assumed volume for each oxide, which the added thickness mostly repeats.", "note": "This is one small glass. Its step scatters from glass to glass by 0.6 to 1.2 V, depending on the layer, so only the mean of many is a prediction. A state's shares are as the DFT code divides it among the atoms, and another division would give other shares.", "zero_of_the_shifts": "The blank only adds HfO₂ to HfO₂, which should shift nothing, yet its vacuum step lies 0.26 ± 0.05 V from that of the stack with no layer, for an unknown cause. So the zero of these shifts is unsure by about that much, and those from the blank were mostly more negative than the measured ones.", "threshold_shift_of_all_cells_V": {"mean": -1.077, "standard_error": 0.091, "cells": 123, "mean_from_the_stack_with_no_layer": -0.815}, "r2SCAN": {"vacuum_step_hafnia_less_silica_eV": -0.728, "slab_gap_eV": 3.294, "highest_filled_state_shares": {"Si": 0.0, "O": 0.92, "Hf": 0.04, "Al": 0.01, "Tl": 0.02}, "lowest_empty_state_shares": {"Si": 0.01, "O": 0.28, "Hf": 0.02, "Al": 0.0, "Tl": 0.68}, "threshold_shift_V": -1.055, "largest_force_left_eV_per_angstrom": 0.091, "dopants": {"Al": {"effective_coordination_number": 3.88, "oxygen_bond_angstrom": 1.788, "share_of_its_oxygens_on_Si": 0.43, "share_of_its_oxygens_on_Hf": 0.57}, "Tl": {"effective_coordination_number": 3.01, "oxygen_bond_angstrom": 2.598, "share_of_its_oxygens_on_Si": 0.62, "share_of_its_oxygens_on_Hf": 0.5}}, "Si_O_Si_bridges": 44, "oxygens_on_one_Si": 8, "O_O_bonds": 0}, "structure_from_the_learned_potentials": {"cell_angstrom": [10.5, 10.5, 29.0], "elements": "Si Si Si O O Si O Si O O O O O Si O Si O Si O O O Si O O Si O O O O O Si Si Si O Si Si O Si O O O O Si O Si O O O O O Si Si O O O Si Si O O O Si O O Si O O O O O O O O O O Hf O Hf Hf Hf O O Hf O O O O O O Hf Hf O Hf Hf O O Hf Hf O O Hf Hf Hf O O O Hf O Hf O Hf Hf O O O O O Hf O O Hf O O O O O O O O O O Hf O O O O O Hf O O Hf O O O Hf Al O Tl Tl O Tl O O O O Al Tl Tl Tl", "tags": "01111111100001010101110111110010001100111110011111000000000100001001011121112222112112211221212212122121211122121112112211112121121122212122222111111111111111", "positions_angstrom": [[6.223, 4.49, 6.688], [6.049, 4.357, 9.716], [8.349, 2.906, 10.87], [3.698, 2.836, 12.509], [6.937, 6.713, 13.176], [1.36, 5.653, 11.04], [0.854, 4.963, 9.662], [1.214, 5.485, 14.144], [4.742, 9.962, 12.66], [4.187, 0.811, 6.037], [7.568, 8.087, 6.139], [6.368, 3.982, 8.215], [7.666, 4.291, 5.94], [3.477, 8.968, 12.752], [9.73, 7.758, 7.62], [4.757, 2.174, 11.485], [4.166, 2.169, 8.231], [6.23, 0.016, 12.468], [9.373, 4.705, 7.874], [8.582, 2.77, 12.432], [7.032, 10.13, 13.804], [6.558, 9.753, 15.388], [4.89, 8.663, 6.492], [2.658, 9.323, 14.079], [5.484, 6.743, 12.532], [5.203, 5.706, 9.545], [5.69, 7.562, 11.107], [6.934, 9.988, 11.07], [3.679, 10.112, 8.33], [10.27, 10.38, 7.347], [7.409, 0.093, 9.597], [9.988, 9.17, 8.361], [6.169, 7.696, 6.948], [6.127, 0.39, 8.512], [5.182, 7.308, 9.601], [3.557, 4.475, 12.608], [9.416, 6.224, 5.59], [9.2, 7.764, 6.085], [9.768, 3.167, 10.145], [2.83, 5.031, 11.276], [5.036, 5.147, 12.594], [0.616, 5.562, 12.505], [2.171, 8.396, 9.995], [8.571, 9.499, 9.038], [10.389, 3.931, 8.886], [3.608, 7.777, 9.373], [7.868, 1.589, 9.993], [7.429, 4.252, 10.56], [1.319, 7.198, 10.647], [4.106, 7.475, 13.045], [9.216, 4.729, 6.244], [3.746, 9.859, 6.71], [6.428, 7.874, 8.571], [5.076, 3.48, 6.082], [2.205, 9.547, 6.17], [0.645, 10.102, 6.014], [0.906, 2.618, 6.345], [0.977, 9.071, 8.981], [0.717, 1.18, 5.542], [5.086, 3.313, 10.433], [3.995, 2.358, 6.611], [5.842, 6.102, 6.649], [2.51, 2.918, 6.219], [4.596, 0.791, 8.993], [4.255, 0.939, 10.551], [0.59, 2.769, 7.965], [10.373, 3.712, 5.668], [2.643, 9.203, 11.344], [10.183, 8.895, 5.319], [6.234, 0.962, 18.139], [6.019, 1.633, 12.333], [2.666, 4.716, 13.91], [9.708, 4.656, 21.859], [7.87, 10.215, 16.239], [7.933, 4.841, 18.429], [3.849, 8.269, 16.691], [0.959, 0.521, 22.152], [6.208, 8.43, 23.249], [2.704, 3.183, 23.251], [6.208, 9.904, 21.86], [4.35, 3.295, 19.691], [9.684, 2.212, 19.572], [6.208, 1.931, 21.666], [0.944, 0.793, 19.977], [1.125, 8.531, 19.459], [4.456, 1.887, 23.624], [0.958, 1.892, 23.624], [4.43, 0.781, 19.947], [6.13, 2.316, 19.573], [9.708, 3.185, 23.251], [2.709, 9.906, 21.865], [9.698, 7.474, 19.537], [6.205, 3.182, 23.251], [9.733, 0.913, 17.981], [0.958, 7.14, 23.625], [9.711, 8.434, 23.253], [4.615, 10.145, 17.995], [2.708, 1.934, 21.666], [4.281, 8.598, 19.445], [4.458, 0.52, 22.151], [4.456, 5.768, 22.144], [7.932, 10.104, 18.334], [6.211, 7.18, 21.662], [4.508, 6.031, 19.866], [7.954, 1.887, 23.622], [0.818, 10.068, 18.157], [4.67, 5.603, 16.348], [2.705, 2.08, 19.485], [7.959, 7.137, 23.618], [0.957, 5.773, 22.148], [6.203, 7.54, 19.548], [0.954, 4.334, 23.678], [6.204, 3.816, 18.046], [0.94, 3.322, 19.772], [2.51, 6.049, 18.067], [4.456, 4.328, 23.672], [0.893, 4.754, 18.364], [2.594, 3.52, 17.862], [9.714, 1.936, 21.667], [2.709, 8.432, 23.251], [9.584, 8.874, 18.035], [6.261, 8.936, 18.031], [1.26, 9.27, 16.426], [8.042, 0.826, 20.013], [7.956, 4.329, 23.673], [7.951, 3.369, 19.847], [9.71, 9.906, 21.864], [7.945, 8.589, 19.857], [7.946, 6.065, 20.027], [6.207, 4.654, 21.859], [2.747, 7.316, 19.581], [6.36, 8.146, 15.434], [4.459, 7.135, 23.618], [2.707, 7.183, 21.664], [9.718, 7.186, 21.665], [2.713, 0.593, 17.971], [7.957, 5.768, 22.146], [0.885, 6.011, 20.033], [2.705, 4.656, 21.862], [7.958, 0.518, 22.151], [4.46, 9.577, 23.676], [7.956, 9.578, 23.677], [0.96, 9.582, 23.681], [4.266, 4.763, 18.076], [2.427, 8.3, 15.546], [9.609, 3.625, 17.944], [0.391, 2.583, 13.0], [9.471, 7.764, 15.727], [6.52, 6.454, 17.878], [7.491, 4.482, 14.149], [0.171, 4.563, 14.907], [1.546, 6.904, 14.846], [9.692, 6.115, 18.035], [5.202, 0.013, 15.922], [5.355, 7.211, 16.508], [3.1, 1.224, 15.109], [8.725, 7.821, 12.13], [9.296, 2.04, 15.796]]}, "structure_after_r2SCAN": {"cell_angstrom": [10.5, 10.5, 29.0], "elements": "Si Si Si O O Si O Si O O O O O Si O Si O Si O O O Si O O Si O O O O O Si Si Si O Si Si O Si O O O O Si O Si O O O O O Si Si O O O Si Si O O O Si O O Si O O O O O O O O O O Hf O Hf Hf Hf O O Hf O O O O O O Hf Hf O Hf Hf O O Hf Hf O O Hf Hf Hf O O O Hf O Hf O Hf Hf O O O O O Hf O O Hf O O O O O O O O O O Hf O O O O O Hf O O Hf O O O Hf Al O Tl Tl O Tl O O O O Al Tl Tl Tl", "tags": "01111111100001010101110111110010001100111110011111000000000100001001011121112222112112211221212212122121211122121112112211112121121122212122222111111111111111", "positions_angstrom": [[6.223, 4.49, 6.688], [6.076, 4.362, 9.72], [8.367, 2.911, 10.86], [3.687, 2.826, 12.494], [6.945, 6.656, 13.025], [1.348, 5.609, 10.96], [0.901, 4.973, 9.548], [1.046, 5.394, 13.981], [4.604, 9.997, 12.625], [4.187, 0.811, 6.037], [7.568, 8.087, 6.139], [6.368, 3.982, 8.215], [7.666, 4.291, 5.94], [3.381, 8.954, 12.693], [9.73, 7.758, 7.62], [4.762, 2.171, 11.492], [4.166, 2.169, 8.231], [6.122, -0.048, 12.398], [9.373, 4.705, 7.874], [8.538, 2.762, 12.424], [6.884, 9.91, 13.699], [6.239, 9.472, 15.208], [4.89, 8.663, 6.492], [2.455, 9.292, 13.947], [5.437, 6.744, 12.516], [5.228, 5.707, 9.571], [5.6, 7.611, 11.099], [6.867, 9.976, 11.011], [3.679, 10.112, 8.33], [10.27, 10.38, 7.347], [7.406, 0.099, 9.58], [9.988, 9.17, 8.361], [6.169, 7.696, 6.948], [6.127, 0.39, 8.512], [5.163, 7.309, 9.587], [3.498, 4.46, 12.587], [9.416, 6.224, 5.59], [9.2, 7.764, 6.085], [9.8, 3.196, 10.173], [2.816, 5.008, 11.229], [4.958, 5.161, 12.627], [0.504, 5.435, 12.351], [2.161, 8.357, 9.946], [8.571, 9.499, 9.038], [10.389, 3.931, 8.886], [3.585, 7.736, 9.299], [7.9, 1.585, 9.986], [7.472, 4.264, 10.53], [1.321, 7.168, 10.626], [4.043, 7.482, 13.009], [9.216, 4.729, 6.244], [3.746, 9.859, 6.71], [6.428, 7.874, 8.571], [5.076, 3.48, 6.082], [2.205, 9.547, 6.17], [0.645, 10.102, 6.014], [0.906, 2.618, 6.345], [0.977, 9.071, 8.981], [0.717, 1.18, 5.542], [5.145, 3.301, 10.453], [3.995, 2.358, 6.611], [5.842, 6.102, 6.649], [2.51, 2.918, 6.219], [4.596, 0.791, 8.993], [4.25, 0.955, 10.54], [0.59, 2.769, 7.965], [10.373, 3.712, 5.668], [2.622, 9.197, 11.256], [10.183, 8.895, 5.319], [5.868, 0.704, 17.916], [6.0, 1.581, 12.348], [2.51, 4.648, 13.825], [9.312, 4.396, 21.601], [7.546, 9.888, 16.088], [7.536, 4.574, 18.156], [3.499, 8.08, 16.508], [0.562, 0.261, 21.894], [5.811, 8.169, 22.99], [2.307, 2.923, 22.993], [5.811, 9.643, 21.601], [3.943, 3.043, 19.437], [9.289, 1.976, 19.313], [5.811, 1.671, 21.408], [0.556, 0.544, 19.722], [0.761, 8.271, 19.2], [4.059, 1.626, 23.366], [0.561, 1.631, 23.366], [4.043, 0.527, 19.694], [5.734, 2.073, 19.324], [9.311, 2.925, 22.993], [2.312, 9.646, 21.607], [9.322, 7.19, 19.289], [5.808, 2.922, 22.992], [9.339, 0.656, 17.743], [0.561, 6.879, 23.366], [9.314, 8.174, 22.995], [4.237, 9.885, 17.79], [2.312, 1.673, 21.407], [3.894, 8.333, 19.22], [4.061, 0.259, 21.892], [4.059, 5.508, 21.886], [7.551, 9.82, 18.176], [5.814, 6.92, 21.404], [4.116, 5.769, 19.605], [7.557, 1.626, 23.364], [0.429, 9.828, 17.938], [4.272, 5.374, 16.114], [2.31, 1.83, 19.227], [7.562, 6.876, 23.36], [0.56, 5.512, 21.89], [5.816, 7.266, 19.31], [0.557, 4.073, 23.419], [5.796, 3.561, 17.79], [0.558, 3.07, 19.495], [2.113, 5.791, 17.807], [4.06, 4.067, 23.414], [0.496, 4.489, 18.076], [2.205, 3.244, 17.577], [9.317, 1.675, 21.409], [2.312, 8.172, 22.993], [9.214, 8.618, 17.838], [5.88, 8.679, 17.82], [0.854, 9.082, 16.178], [7.658, 0.585, 19.786], [7.559, 4.069, 23.415], [7.552, 3.12, 19.583], [9.314, 9.646, 21.606], [7.558, 8.315, 19.644], [7.56, 5.795, 19.759], [5.81, 4.393, 21.601], [2.359, 7.05, 19.332], [5.979, 7.879, 15.201], [4.062, 6.874, 23.359], [2.31, 6.923, 21.406], [9.322, 6.925, 21.407], [2.339, 0.343, 17.72], [7.56, 5.508, 21.888], [0.485, 5.747, 19.762], [2.308, 4.395, 21.604], [7.561, 0.258, 21.893], [4.063, 9.316, 23.418], [7.56, 9.318, 23.418], [0.563, 9.321, 23.423], [3.858, 4.505, 17.822], [2.125, 8.226, 15.342], [9.214, 3.371, 17.694], [0.284, 2.445, 13.158], [9.214, 7.533, 15.527], [6.135, 6.208, 17.624], [7.587, 4.478, 14.147], [0.007, 4.475, 14.763], [1.308, 6.848, 14.598], [9.306, 5.871, 17.752], [4.908, -0.23, 15.702], [4.971, 6.965, 16.297], [3.004, 1.256, 15.008], [8.682, 7.819, 11.975], [8.706, 1.445, 15.468]]}, "run_times": ["melt and quench of 2 cells with the learned potential PET-MAD, 64 runs (158 atoms): 2,006 to 5,754 s each on 4 vCPUs (AMD EPYC, Intel Xeon).", "r²SCAN relaxation, 123 runs (158 atoms): 98 to 1,261 s each on 16 vCPUs (AMD EPYC, Intel Xeon).", "HSE06 single point, 4 runs (158 atoms): 378 to 661 s each on 16 vCPUs (AMD EPYC, Intel Xeon)."]}